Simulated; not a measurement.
{"property": "formation energy and charge levels of a defect in a 2D semiconductor or insulator", "host": "monolayer h-BN (honeycomb)", "formula": "BN", "defect": "Mg on a site of B", "symbol": "Mg_B", "series": ["Atoms on a site of B, in monolayer h-BN, with what is put in changing", "Monolayers with Mg on the site of a cation, with the host changing"], "method": "Plane-wave PAW DFT in our DFT code, on a free-standing monolayer that repeats only in its plane, with no symmetry and no vibrations. r²SCAN+rVV10 made 58 rough relaxations in a cell of 50 sites at one k-point, from different sites, remade bonds, random moves and net spins, and from the lowest neutral shapes among 120 relaxations in the learned potential PET-MAD and in another. r²SCAN+rVV10 relaxed the lowest few at each charge in the main cell of 162 sites at Γ, and HSE06, which has no dispersion here, relaxed the lowest few of those, and each charge's shape at the next. r²SCAN+rVV10 also tried HSE06's lowest. rev-vdW-DF2 relaxed only r²SCAN+rVV10's lowest, or failing that HSE06's. Each of these three functionals has its own lattice, which is held. Forces were brought under 0.025 eV/Å. The charges from −2 to +2 were tried. The screened hybrid is a single point on HSE06's structure. It is r²SCAN with a share of exact exchange that follows the sheet's calculated screening, from 18% at short range to 100% at long range. Spin–orbit coupling is only in the values that name it, which are single points with any moment along the normal. Each listed charge's lowest state in the main cell was tested by our DFT code's search for lower electronic states. A charged cell is corrected to a lone defect by our own form of the dielectric-slab correction (after Komsa and others, Phys. Rev. X 4, 031044), with r²SCAN+rVV10's static polarisabilities and the far atoms' potentials.", "lab_check_and_known_error": "This kind missed its lab check for levels, sites and ionisation energies, and passed it for the type of doping. The levels were measured by tunnelling in Mo and W dichalcogenides on substrates, while these sheets are free, and are themselves uncertain by 0.1 to 0.35 eV. With spin–orbit shifts added, HSE06's one-electron levels missed 21 measured depths by 0.30 eV on average (14% of the gap, against a mark of 10%), mostly by being shallower, and ordered 87% of clearly different pairs rightly. Its charge transition levels missed 12 by 0.29 eV (15%), the screened hybrid's by 0.27 (14%), and both ordered only 55% rightly. HSE06 had the measured type of doping in 24 of 26 cases, and the site, shape or spin in 10 of 14, some of them measured on thicker crystals, and two hosts' ionisation energies missed by 3% on average. Before doubtful measurements were set aside those were 25 of 29, 10 of 15 and, for three hosts, 6%. No formation energy was checked against a measurement. In r²SCAN+rVV10, and mostly in Mo and W dichalcogenides, a cell about twice as large moved formation energies and levels by 0.02 eV on average (under 1% of the mean energy or gap), though a shallow carrier's can move by 0.2. In that functional VASP repeated 49 formation energies to 0.02 eV on average (0.7% of their mean size), and 99 levels to under 0.01 eV (0.3% of the gap). In 59 cases from across this kind, a search with three times the starts found an HSE06 state that was over 0.1 eV lower (4% of a typical gap) at 10 of 195 charges, by up to 0.85 eV, though at none in a Mo or W dichalcogenide.", "definitions": "A defect counts as named while its guests stay near their sites and no other atom leaves its own by most of a bond. Other defects of the same atoms, such as swaps, weren't searched in full. Charge transition levels are thermodynamic, between the lowest shapes and spins found at each charge, and include the weakly screened energy of charging a sheet in vacuum. Of the band gaps, only the screened hybrid's and G₀W₀'s have that energy too, so a level just beyond another method's edge (a negative depth) can be inside a free sheet's gap. The screened hybrid's depths can be a few tenths of an eV too large, as its gap is mostly wider than G₀W₀'s and lacks spin–orbit coupling. A substrate or a dielectric would narrow the gap, and make donors and acceptors shallower. A carrier spreads over the cell if its mean weight on the outer half of the atoms is over 60% of that on all. A charge that is only such a carrier isn't counted, and a method that doesn't hold a charge has no value for its levels. A defect that is positive at mid-gap acts as a donor, and one that is negative as an acceptor, while a neutral one may still be a deep trap. There two charges are given where a level lies within 0.1 eV, and a neutral defect's spread carrier counts as given up. The screening length is 2π times the in-plane polarisability. One-electron levels are Kohn–Sham eigenvalues above that method's valence band, aligned by the far atoms with no charge correction. They're among the ten bands on either side of the last filled one, less those that spread over the cell. Without spin or spin–orbit coupling each holds two electrons. HSE06's solid reservoirs have r²SCAN+rVV10's cells, which are scaled to its own minimum unless they hold layers, chains or molecules. In a limit that is rich in one of the host's elements, the monolayer sets the other's, and no further compound is considered. A method in which the monolayer is unstable against its elements has no such limits. Heights count from the bent sheet, and nearest atoms are in Å from the defect's middle, with z along the normal. Moments are Hirshfeld's. A small v is a vacancy.", "notes": ["The bottom of this sheet's conduction band is a weakly bound state near the vacuum level, so depths from it are less sure.", "Mg_B(+1) bends or strains the whole cell, so its energy depends on the cell's size.", "Mg_B(-1) bends or strains the whole cell, so its energy depends on the cell's size.", "At the charge +2, HSE06 didn't hold a further hole at the defect.", "At the charge -2, HSE06 didn't hold a further electron at the defect.", "In HSE06 the charge +1 is stable over less than 0.15 eV, which is within the method's error."], "host_values": {"lattice_constants_Å": {"HSE06": [2.495], "r²SCAN+rVV10": [2.499], "rev-vdW-DF2": [2.509]}, "bonds_in_HSE06_Å": {"B–N": [1.44]}, "band_gap_eV": {"HSE06": 5.67, "screened hybrid": 7.72, "r²SCAN+rVV10": 5.21, "rev-vdW-DF2": 4.36, "r²SCAN+rVV10 with spin–orbit coupling": 5.21, "G₀W₀ from r²SCAN, on HSE06's structure": 7.34}, "valence_band_from_the_vacuum_eV": {"HSE06": -6.57, "screened hybrid": -7.85, "r²SCAN+rVV10": -6.04, "rev-vdW-DF2": -5.97, "r²SCAN+rVV10 with spin–orbit coupling": -6.04}, "static_screening_length_in_r²SCAN+rVV10_Å": 8.6, "formation_energy_eV_per_formula_unit": {"HSE06": -2.67, "r²SCAN+rVV10": -2.69, "rev-vdW-DF2": -2.55}}, "formation_energy_when_neutral_eV": {"caution": "Some of these results are doubtful; see the notes after them.", "from hcp Mg and α-B": {"HSE06": 6.17, "r²SCAN+rVV10": 5.71, "rev-vdW-DF2": 5.45}, "on the two limits": "They are lower bounds, since a guest's own compounds with the host's elements may form first, which can raise them by several eV.", "B-rich, with Mg from hcp Mg": {"HSE06": 6.17, "r²SCAN+rVV10": 5.71, "rev-vdW-DF2": 5.45}, "N-rich, with Mg from hcp Mg": {"HSE06": 3.5, "r²SCAN+rVV10": 3.02, "rev-vdW-DF2": 2.9}, "notes_on_the_results": {"caution": ["The defect bends or strains the whole cell, so its energies depend on the cell's size, and a substrate would change them."]}}, "charge_with_the_Fermi_level_at_mid_gap": {"HSE06": "-1", "screened hybrid": "-1", "r²SCAN+rVV10": "-1", "rev-vdW-DF2": "-1"}, "charges_stable_within_the_gap": {"HSE06": [1, 0, -1], "screened hybrid": [1, 0, -1]}, "charge_transition_levels": [{"transition": "(+1/0)", "from_the_vacuum_eV": {"HSE06": -6.57, "screened hybrid": -6.68, "r²SCAN+rVV10": -6.34, "rev-vdW-DF2": -6.35, "r²SCAN+rVV10 with spin–orbit coupling": -6.34}, "above_the_valence_band_eV": {"HSE06": 0.0, "screened hybrid": 1.17, "r²SCAN+rVV10": -0.3, "rev-vdW-DF2": -0.38, "r²SCAN+rVV10 with spin–orbit coupling": -0.3}, "below_the_conduction_band_eV": {"HSE06": 5.67, "screened hybrid": 6.55, "r²SCAN+rVV10": 5.5, "rev-vdW-DF2": 4.74, "r²SCAN+rVV10 with spin–orbit coupling": 5.5}}, {"transition": "(0/-1)", "from_the_vacuum_eV": {"HSE06": -4.65, "screened hybrid": -4.69, "r²SCAN+rVV10": -4.44, "rev-vdW-DF2": -4.53, "r²SCAN+rVV10 with spin–orbit coupling": -4.44}, "above_the_valence_band_eV": {"HSE06": 1.92, "screened hybrid": 3.15, "r²SCAN+rVV10": 1.6, "rev-vdW-DF2": 1.44, "r²SCAN+rVV10 with spin–orbit coupling": 1.6}, "below_the_conduction_band_eV": {"HSE06": 3.75, "screened hybrid": 4.57, "r²SCAN+rVV10": 3.6, "rev-vdW-DF2": 2.92, "r²SCAN+rVV10 with spin–orbit coupling": 3.6}}], "agreement_of_the_methods": "HSE06, r²SCAN+rVV10 and rev-vdW-DF2 agree on the sign of the formation energy from the elements, and span 0.72 eV, or 12% of the largest. HSE06, screened hybrid, r²SCAN+rVV10 and rev-vdW-DF2 agree on its charge at mid-gap. From the vacuum, the 4 functionals' (+1/0) levels span 0.34 eV, or 6% of HSE06's gap. From the vacuum, the 4 functionals' (0/-1) levels span 0.25 eV, or 4% of HSE06's gap.", "states": [{"charge": 1, "method": "HSE06", "net_spin_μB": 2, "structure": "One Mg lies 1.38 Å along the normal from a site of B, with 3 N at 1.96 Å. The sheet bends by 0.8 Å across the cell.", "largest_moments_μB": ["N 0.46", "N 0.46", "N 0.46"], "Bader_charges_e": ["Mg +1.71"], "one_electron_levels_in_the_gap_eV": {"HSE06": ["3.33: up, empty, 77% on Mg, 16% on N, 7% on B", "5.55 (×2): up, empty, 50% on B, 32% on N, 18% on Mg", "0.85 (×2): down, empty, 82% on N, 16% on B", "3.34: down, empty, 77% on Mg, 16% on N, 7% on B", "5.56 (×2): down, empty, 47% on B, 33% on N, 19% on Mg"], "r²SCAN+rVV10 with spin–orbit coupling": ["0.22 (×2): empty", "3.34 (×2): empty", "5.13 (×5): empty", "5.16: empty"]}, "charge_correction_eV": 0.97, "nearest_atoms": ["Mg 0.00 0.00 2.12", "N 0.00 1.62 1.01", "N 1.41 -0.81 1.02", "N -1.41 -0.81 1.02", "B 1.27 -2.20 0.61", "B -1.27 2.20 0.62", "B 2.54 0.00 0.62", "B 1.27 2.20 0.62", "B -1.28 -2.20 0.61", "B -2.54 0.00 0.62", "N 0.00 -2.88 0.53", "N 2.50 1.44 0.54", "N -2.50 1.44 0.54"], "next_states_found": [{"higher_by_eV": {"HSE06": 0.19}, "net_spin_μB": 0, "structure": "One Mg lies 1.36 Å along the normal and 0.05 Å sideways from a site of B, with 3 N at 1.92 and 1.99 (×2) Å. The sheet bends by 0.8 Å across the cell. Its moments are opposed (a broken-symmetry state), so this isn't a true gap between multiplets."}]}, {"charge": 0, "method": "HSE06", "net_spin_μB": 1, "structure": "One Mg lies 1.24 Å along the normal from a site of B, with 3 N at 1.89, 1.91 and 1.98 Å. The sheet bends by 0.9 Å across the cell.", "largest_moments_μB": ["N 0.54", "N 0.14"], "Bader_charges_e": ["Mg +1.69"], "one_electron_levels_in_the_gap_eV": {"HSE06": ["0.26: up, filled, 85% on N, 14% on B", "4.39: up, empty, 72% on Mg, 19% on N, 9% on B", "0.07: down, filled, 87% on N, 11% on B", "0.48: down, filled, 82% on N, 16% on B", "1.51: down, empty, 81% on N, 16% on B", "4.40: down, empty, 72% on Mg, 19% on N, 9% on B"], "r²SCAN+rVV10 with spin–orbit coupling": ["0.37: filled", "0.48: filled", "0.75: empty", "4.00 (×2): empty"]}, "nearest_atoms": ["Mg 0.01 0.01 2.09", "N 1.46 -0.89 1.26", "N -0.06 1.64 1.09", "N -1.45 -0.81 1.02", "B -1.26 -2.21 0.66", "B -2.56 0.02 0.63", "B 1.22 2.19 0.77", "B -1.26 2.22 0.67", "B 2.54 -0.07 0.83", "B 1.33 -2.20 0.77", "N -2.52 1.45 0.55", "N 0.01 -2.89 0.64", "N 2.48 1.42 0.77"]}, {"charge": -1, "method": "HSE06", "net_spin_μB": 0, "structure": "One Mg lies 1.07 Å along the normal from a site of B, with 3 N at 1.89 Å. The sheet bends by 1.2 Å across the cell.", "Bader_charges_e": ["Mg +1.68"], "one_electron_levels_in_the_gap_eV": {"HSE06": ["0.22 (×2): filled, 85% on N, 13% on B", "0.68: filled, 85% on N, 12% on B", "1.02 (×2): filled, 81% on N, 16% on B", "5.37: empty, 39% on N, 31% on B, 29% on Mg"], "r²SCAN+rVV10 with spin–orbit coupling": ["0.27 (×4): filled", "0.68 (×2): filled", "1.12 (×4): filled", "4.90 (×2): empty"]}, "charge_correction_eV": 0.86, "nearest_atoms": ["Mg 0.00 0.00 2.15", "N 0.00 1.74 1.41", "N 1.51 -0.87 1.40", "N -1.51 -0.87 1.41", "B 1.32 -2.19 0.96", "B 2.56 -0.05 0.96", "B -1.32 -2.19 0.96", "B -1.24 2.24 0.97", "B 1.24 2.24 0.97", "B -2.56 -0.05 0.97"]}], "run_times": ["r²SCAN+rVV10 single point in our DFT code (50 atoms): 9 s on 4 vCPUs (AMD EPYC).", "r²SCAN+rVV10 rough relaxations of the search, up to eight in turn, in our DFT code, 14 runs (50 atoms): 24 to 2,098 s each on 4 vCPUs (AMD EPYC, Intel Xeon).", "relaxations with a learned potential, and not DFT (50 atoms): 48 s on one shared H100.", "relaxations with the learned potential PET-MAD, and not DFT (50 atoms): 407 s on 16 vCPUs (AMD EPYC).", "r²SCAN+rVV10 single point in our DFT code, 5 runs (162 atoms): 28 to 66 s each on 16 vCPUs (AMD EPYC).", "r²SCAN+rVV10 relaxation in our DFT code, 6 runs (162 atoms): 52 to 336 s each on 16 vCPUs (AMD EPYC).", "HSE06 single point in our DFT code (162 atoms): 16 s on one H200.", "HSE06 relaxation in our DFT code, 2 runs (162 atoms): 25 to 28 s each on one H100.", "HSE06 relaxation in our DFT code, 8 runs (162 atoms): 19 to 56 s each on one H200.", "HSE06 search for a lower electronic state in our DFT code, 2 runs (162 atoms): 29 to 33 s each on one H100.", "r²SCAN+rVV10 search for a lower electronic state in our DFT code, 3 runs (162 atoms): 67 to 101 s each on 16 vCPUs (AMD EPYC).", "screened hybrid single point in our DFT code (162 atoms): 33 s on one H200.", "screened hybrid single point with a search for a lower electronic state in our DFT code, 3 runs (162 atoms): 52 to 89 s each on one H200.", "rev-vdW-DF2 single point in our DFT code (162 atoms): 27 s on 16 vCPUs (AMD EPYC).", "rev-vdW-DF2 relaxation with a search for a lower electronic state in our DFT code, 3 runs (162 atoms): 80 to 214 s each on 16 vCPUs (AMD EPYC).", "r²SCAN+rVV10 spin–orbit single point in our DFT code (162 atoms): 14 s on one H200.", "r²SCAN+rVV10 spin–orbit single point with a search for a lower electronic state in our DFT code, 3 runs (162 atoms): 16 to 30 s each on one H200.", "HSE06 search for a lower electronic state in our DFT code (162 atoms): 27 s on one H200."]}